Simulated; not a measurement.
{"formula": "W3MoS8", "space_group": "P-6m2", "property": "lattice thermal conductivity", "of": {"temperature_K": 600}, "method": {"name": "the phonons' Boltzmann equation with three-phonon, four-phonon and isotope scattering, and wave-like tunnelling between branches, on forces from r²SCAN+rVV10", "program": "The DFT code, phono3py 4.13 and FourPhonon 1.3, with our own scripts for the force constants", "known_error": "In our test of r²SCAN+rVV10 near 300 K on 14 crystals of layers or chains, and none of molecules, it was typically a factor of 1.4 from the measured value, and mostly too high."}, "notes": ["The conductivity is the ordered model's. Scattering by disorder is left out, so the disordered alloy's may be several times lower, above all where it mixes unlike masses.", "The conductivity is a mean over directions, for the perfect lattice as it is at 0 K, whether or not that survives to this temperature.", "The force constants were fitted to the forces in 90 randomly displaced supercells, with Born charges found by perturbation theory with r²SCAN.", "Across weak bonds the value is the least sure: in three layered crystals, other random supercells moved it by 11 to 24%, and the ratio of the best direction to the worst by up to 37%.", "The strongest bonds set the cubic forces' share, which says little of a loosely held atom.", "The carriers' medians are weighted by the heat that each mode carries, and that of the free path needn't be the product of the other two. These medians follow whichever modes still carry the heat, so more scattering can raise them.", "The carriers' speed along a direction is only its part that way, and the figures that name no direction are of the mean.", "Branches are counted from the lowest at each wavevector.", "The phonons' mesh has 675 wavevectors, and a listed mode's share of the heat is that of all its equivalent wavevectors together. The modes nearest Γ also stand for the longer waves that the mesh misses, so their shares, and those of the lowest frequencies, depend on the mesh.", "The grains' walls are taken to scatter every phonon.", "Wavevectors q are in the reciprocal axes of the conventional cell.", "The values leave out spin–orbit coupling."], "caution": "Some of these results are doubtful; see the notes after them.", "values": {"conductivity_W_per_m_K": 58, "conductivity_by_axis_W_per_m_K": {"a": 87, "b": 87, "c": 0.89}, "isotopically_pure_conductivity_W_per_m_K": 66, "conductivity_in_100_nm_grains_W_per_m_K": 23, "lattice_thermal_diffusivity_mm2_per_s": 27, "isochoric_heat_capacity_MJ_per_m3_K": 2.19, "heat_carriers": {"median_free_path_nm": 170, "median_speed_km_per_s": 3.0, "median_lifetime_ps": 38, "percent_of_heat_capacity_that_carries_half_the_heat": 5.0}, "heat_carriers_along_the_best_direction": {"median_speed_km_per_s": 2.6, "median_lifetime_ps": 38, "percent_of_heat_capacity_that_carries_half_the_heat": 3.1}, "heat_carriers_along_the_worst_direction": {"median_speed_km_per_s": 1.5, "median_lifetime_ps": 120, "percent_of_heat_capacity_that_carries_half_the_heat": 0.03}, "frequency_below_which_heat_is_carried_cm-1": {"50%": 112, "90%": 150}, "percent_of_heat_by_frequency_cm-1": {"0 to 60": 14, "60 to 80": 14, "80 to 100": 17, "100 to 120": 21, "120 to 140": 20, "140 to 160": 8, "160 to 180": 3, "over 180": 3}, "percent_of_heat_by_branch": {"1": 8, "2": 7, "3": 7, "4": 6, "5": 9, "6": 9, "7 to 36": 54}, "modes_that_carry_the_most_heat": [{"branch": 9, "at": "q = (1/15, 0, 1/3)", "equivalent_wavevectors": 12, "frequency_cm-1": 48, "speed_km_per_s": 5.4, "lifetime_ps": 42, "percent_of_heat": 1.7}, {"branch": 9, "at": "q = (1/15, 1/15, 1/3)", "equivalent_wavevectors": 12, "frequency_cm-1": 78, "speed_km_per_s": 4.9, "lifetime_ps": 42, "percent_of_heat": 1.3}, {"branch": 10, "at": "q = (2/15, 1/15, 1/3)", "equivalent_wavevectors": 24, "frequency_cm-1": 112, "speed_km_per_s": 3.9, "lifetime_ps": 42, "percent_of_heat": 1.3}, {"branch": 11, "at": "q = (2/15, 1/15, 1/3)", "equivalent_wavevectors": 24, "frequency_cm-1": 112, "speed_km_per_s": 3.9, "lifetime_ps": 41, "percent_of_heat": 1.3}, {"branch": 9, "at": "q = (2/15, 1/15, 1/3)", "equivalent_wavevectors": 24, "frequency_cm-1": 112, "speed_km_per_s": 3.9, "lifetime_ps": 40, "percent_of_heat": 1.3}, {"branch": 9, "at": "q = (2/15, 0, 1/3)", "equivalent_wavevectors": 12, "frequency_cm-1": 90, "speed_km_per_s": 4.8, "lifetime_ps": 60, "percent_of_heat": 1.2}, {"branch": 10, "at": "q = (2/15, 0, 1/3)", "equivalent_wavevectors": 12, "frequency_cm-1": 90, "speed_km_per_s": 4.7, "lifetime_ps": 65, "percent_of_heat": 1.2}, {"branch": 10, "at": "q = (1/15, 1/15, 1/3)", "equivalent_wavevectors": 12, "frequency_cm-1": 79, "speed_km_per_s": 4.8, "lifetime_ps": 45, "percent_of_heat": 1.1}], "heat_capacity_weighted_anharmonic_linewidth_percent_of_frequency": 0.36, "cubic_forces_at_classical_thermal_displacements_percent_of_harmonic": 17, "four_phonon_percent_of_heat_carrying_phonons_scattering": 10, "tunnelling_percent_of_conductivity": 0}, "structure": {"cell": {"a": 3.171, "c": 24.954}, "sites": [["W", "1a", 0, 0, 0], ["W", "2h", "1/3", "2/3", 0.2503], ["Mo", "1b", 0, 0, 0.5], ["S", "2g", 0, 0, 0.1877], ["S", "2g", 0, 0, 0.3129], ["S", "2h", "1/3", "2/3", 0.0626], ["S", "2h", "1/3", "2/3", 0.4376]], "relaxed_in": "r²SCAN+rVV10", "starting_structure": "an ordered model of a disordered alloy, made by putting other elements into a structure from the Materials Project or the Crystallography Open Database and relaxing it with the learned potential PET-OMat"}, "ground_state": {"method": "r²SCAN+rVV10", "program": "dft", "energy_above_hull_meV_per_atom": 0, "magnetic_order": "none"}, "notes_on_the_results": {"notes": ["The conductivity would be 24% higher without four-phonon scattering, and 33% lower in the relaxation-time approximation. The rise without four-phonon scattering is more than those collisions' share suggests, partly since it rests on modes with little other scattering, which are sampled coarsely.", "Our own correction for the longest sound waves, which phono3py's mesh samples poorly, gives 3% of the conductivity.", "In its harmonic spectrum, by frozen waves, a mode at Γ or on the zone's boundary is too soft, beside the calculation's noise, to be sure of its frequency or that it's real.", "The remaining notes are on the crystal's structure and ground state.", "At its size, the gap in r²SCAN+rVV10 is typically 20 to 40% too narrow, by our tests, and can be under half the real one."]}, "run_times": {"this_property": ["Drawing of randomly displaced supercells: 2 s on 4 vCPUs (Intel Xeon).", "r²SCAN+rVV10 single point, 94 runs: from 7 s (36 atoms, 12 k-points) to 27 s (60 atoms, 15 k-points) on 16 vCPUs (AMD EPYC), summing to 20 min.", "r²SCAN DFPT permittivity and Born charges with their ground state (12 atoms, 162 k-points, 162-point k-mesh for the density and further k-points of its own for the field's response): 30 s on 16 vCPUs (AMD EPYC).", "phono3py and FourPhonon, phonon Boltzmann transport with three-phonon scattering and randomly sampled four-phonon processes, after a fit of force constants to given forces (12 atoms, 675 three-phonon q-points): 3.7 min on 16 vCPUs (AMD EPYC).", "Together these used 6.6 vCPU-hours."]}}